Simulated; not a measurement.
{"material": "amorphous SiO₂/largely crystalline HfO₂ with an oxide layer of 50% Cs and 50% Hg", "family": "dipole layers between amorphous silica and largely crystalline hafnia", "design": {"dopant": "Hg", "codopant": "Cs", "share": 50}, "added_cations_1e14_per_cm2": {"Cs": 3.63, "Hg": 3.63}, "method": "Learned potentials made this structure. NEP89 quenched the two films, and PET-MAD relaxed them, and then, with every mass set to 25 u, melted the middle of the stack at 5000 K, held it at 3200 K for 4.5 ps, cooled it to 1400 K in 9 ps and then to 100 K, and relaxed it. r²SCAN at 500 eV (PAW, Γ point, dipole correction) then relaxed it for up to 12 steps, towards 0.12 eV/Å. Atoms tagged 0 stayed where the potentials put them, and those tagged 2 moved as one body. The undoped stacks' and crystalline oxides' values were calculated beforehand in the DFT code, with the same PAW files. A threshold shift is the vacuum step of a blank, which is the same stack with a layer of HfO₂, less this stack's.", "check_against_measurements": "This method missed its check: for six elements, differences between mean shifts were 0.32 V off, where 0.25 was allowed and predicting no change gives 0.44. That supports a large change's direction, and not its size. The other quantities are unchecked. No measured shift was compared for Cs. No measured shift was compared for Hg.", "limits": "There is no silicon channel, gate metal or fixed charge, and the layer was put at the interface by hand. The potentials have no explicit long-range electrostatics. PET-MAD's energies favour large dipoles more than r²SCAN's do, so it probably exaggerates differences between layers. The slab's free faces can set its gap. The melt's height is fixed by an assumed volume for each oxide, which the added thickness mostly repeats.", "note": "This is one small glass. Its step scatters from glass to glass by 0.6 to 1.2 V, depending on the layer, so only the mean of many is a prediction. A state's shares are as the DFT code divides it among the atoms, and another division would give other shares.", "zero_of_the_shifts": "The blank only adds HfO₂ to HfO₂, which should shift nothing, yet its vacuum step lies 0.26 ± 0.05 V from that of the stack with no layer, for an unknown cause. So the zero of these shifts is unsure by about that much, and those from the blank were mostly more negative than the measured ones.", "threshold_shift_of_all_cells_V": {"mean": -1.656, "standard_error": 0.107, "cells": 99, "mean_from_the_stack_with_no_layer": -1.392}, "r2SCAN": {"vacuum_step_hafnia_less_silica_eV": 1.037, "slab_gap_eV": 1.88, "highest_filled_state_shares": {"O": 0.92, "Si": 0.0, "Hf": 0.04, "Cs": 0.01, "Hg": 0.04}, "lowest_empty_state_shares": {"O": 0.48, "Si": 0.06, "Hf": 0.0, "Cs": 0.03, "Hg": 0.43}, "threshold_shift_V": -2.557, "largest_force_left_eV_per_angstrom": 0.104, "dopants": {"Cs": {"effective_coordination_number": 6.42, "oxygen_bond_angstrom": 3.068, "share_of_its_oxygens_on_Si": 0.72, "share_of_its_oxygens_on_Hf": 0.28}, "Hg": {"effective_coordination_number": 2.05, "oxygen_bond_angstrom": 2.012, "share_of_its_oxygens_on_Si": 0.44, "share_of_its_oxygens_on_Hf": 0.56}}, "Si_O_Si_bridges": 46, "oxygens_on_one_Si": 5, "O_O_bonds": 0}, "structure_from_the_learned_potentials": {"cell_angstrom": [10.5, 10.5, 30.0], "elements": "O Si O Si O O O Si O O Si Si O O Si Si O Si O Si O O O O O O Si O O Si Si O Si O O O O O O O O O Si O Si Si Si Si O O O O O O O O Si Si O O O O Si Si O O Si O O O O Si O O Hf O Hf O O O O O O O Hf Hf O Hf O O O O O O O O O O O Hf O Hf O O O Hf Hf O Hf O Hf O O O O Hf O O O O O Hf Hf Hf O Hf O Hf O O O O O Hf Hf O Hf Hf Hf O Hf O Hf O Cs Hg Hg O O Cs O Hg Cs O O Cs O Hg", "tags": "10011010111001110001011000111001110010000001100101111000100010110011111012112111111111122212211122222221211122212221212122211111222121122221112211111111111111", "positions_angstrom": [[6.329, 1.489, 12.497], [8.084, 5.656, 6.751], [2.458, 1.23, 7.947], [0.634, 1.602, 11.967], [4.094, 6.293, 10.151], [4.621, 7.228, 5.656], [2.573, 3.072, 9.968], [8.967, 0.831, 7.335], [3.441, 7.256, 12.734], [6.224, 8.069, 10.764], [2.963, 3.383, 11.491], [7.81, 8.662, 6.952], [7.625, 8.585, 8.586], [8.444, 6.832, 10.771], [3.068, 6.379, 11.42], [6.709, 9.274, 9.756], [8.011, 5.58, 8.379], [2.859, 3.557, 5.918], [8.404, 7.239, 6.424], [7.827, 5.578, 14.028], [5.014, 1.647, 7.394], [8.605, 6.741, 14.809], [9.807, 2.526, 11.915], [6.356, 9.006, 6.32], [0.539, 3.223, 8.116], [4.599, 8.04, 8.119], [6.021, 2.599, 11.39], [9.438, 4.524, 10.428], [6.899, 6.379, 12.888], [5.016, 5.669, 6.07], [3.93, 6.607, 8.546], [7.23, 10.365, 10.859], [1.21, 7.385, 9.327], [2.008, 2.405, 12.398], [9.648, 1.973, 6.387], [4.716, 5.544, 7.648], [1.004, 0.93, 10.503], [10.43, 6.488, 9.103], [6.643, 5.344, 5.986], [5.637, 10.237, 8.909], [2.336, 6.854, 8.303], [2.965, 3.714, 7.53], [6.07, 1.26, 8.541], [7.257, 3.628, 11.446], [7.384, 7.48, 11.804], [10.417, 3.417, 6.597], [4.815, 8.59, 6.59], [9.628, 9.696, 12.768], [9.85, 0.458, 8.63], [9.84, 9.602, 11.101], [8.42, 0.332, 13.402], [0.387, 0.401, 13.0], [1.742, 7.146, 10.84], [3.967, 4.629, 5.323], [7.546, 1.38, 7.894], [0.984, 8.976, 9.195], [6.945, 10.404, 12.55], [3.644, 0.997, 6.805], [3.87, 9.921, 6.375], [9.304, 4.615, 6.366], [4.53, 3.15, 11.813], [1.226, 3.705, 5.614], [9.028, 5.867, 9.628], [8.841, 3.827, 11.756], [8.76, 9.914, 6.548], [3.258, 1.998, 5.558], [0.121, 10.218, 9.827], [8.085, 8.743, 12.573], [5.843, 2.171, 9.841], [8.891, 4.642, 13.157], [10.329, 8.598, 13.764], [2.073, 2.758, 8.482], [1.542, 0.122, 20.526], [3.234, 8.995, 22.855], [8.518, 1.829, 19.008], [5.198, 5.482, 20.509], [1.482, 7.881, 23.141], [0.038, 5.942, 19.584], [1.482, 8.144, 21.005], [9.947, 3.254, 18.945], [10.144, 0.578, 18.718], [8.45, 2.894, 21.018], [4.776, 0.24, 20.172], [2.931, 5.868, 19.439], [3.223, 9.59, 20.714], [3.371, 4.221, 20.604], [5.032, 2.987, 21.095], [10.233, 10.468, 24.243], [8.481, 4.066, 24.67], [4.98, 4.065, 24.677], [1.334, 6.967, 17.088], [8.484, 1.26, 24.618], [1.484, 9.32, 24.667], [8.418, 0.262, 20.478], [3.469, 3.101, 19.052], [1.488, 3.596, 21.07], [10.232, 8.996, 22.854], [8.481, 9.318, 24.669], [4.982, 6.508, 24.62], [3.234, 5.215, 24.246], [10.229, 1.218, 22.659], [3.234, 10.465, 24.246], [1.479, 6.509, 24.612], [3.283, 8.431, 18.996], [1.478, 1.261, 24.616], [10.182, 9.741, 20.49], [10.116, 4.241, 20.57], [8.105, 5.874, 17.757], [6.732, 10.466, 24.246], [3.235, 3.746, 22.855], [8.481, 2.63, 23.144], [8.515, 8.289, 21.001], [6.728, 3.746, 22.856], [3.234, 1.219, 22.664], [4.983, 9.316, 24.673], [6.725, 4.44, 17.096], [6.727, 6.469, 22.664], [5.348, 5.858, 17.643], [6.73, 8.997, 22.854], [6.948, 4.717, 15.061], [10.232, 6.468, 22.659], [8.481, 7.881, 23.143], [6.731, 5.214, 24.248], [8.65, 6.973, 19.35], [8.249, 2.511, 16.874], [4.825, 6.981, 19.259], [4.967, 8.271, 21.023], [1.479, 7.263, 19.083], [1.485, 4.067, 24.669], [3.234, 6.469, 22.662], [4.986, 1.259, 24.622], [6.833, 3.359, 18.967], [8.484, 6.507, 24.613], [4.939, 1.825, 18.527], [6.721, 4.199, 20.775], [10.233, 3.744, 22.854], [4.982, 7.878, 23.144], [1.484, 2.63, 23.142], [10.233, 5.215, 24.242], [8.286, 5.454, 20.609], [6.632, 9.74, 20.269], [6.688, 8.095, 19.043], [4.981, 2.628, 23.146], [6.731, 1.22, 22.662], [6.313, 8.354, 15.926], [8.352, 1.51, 15.191], [1.662, 7.972, 13.403], [5.77, 9.694, 13.319], [6.734, 0.612, 18.654], [2.733, 4.44, 16.645], [3.499, 0.871, 17.499], [10.165, 6.774, 16.049], [4.139, 1.324, 14.702], [10.158, 8.403, 18.958], [5.355, 2.913, 16.887], [3.648, 10.01, 11.135], [2.625, 4.898, 11.892], [1.583, 0.886, 18.15]]}, "structure_after_r2SCAN": {"cell_angstrom": [10.5, 10.5, 30.0], "elements": "O Si O Si O O O Si O O Si Si O O Si Si O Si O Si O O O O O O Si O O Si Si O Si O O O O O O O O O Si O Si Si Si Si O O O O O O O O Si Si O O O O Si Si O O Si O O O O Si O O Hf O Hf O O O O O O O Hf Hf O Hf O O O O O O O O O O O Hf O Hf O O O Hf Hf O Hf O Hf O O O O Hf O O O O O Hf Hf Hf O Hf O Hf O O O O O Hf Hf O Hf Hf Hf O Hf O Hf O Cs Hg Hg O O Cs O Hg Cs O O Cs O Hg", "tags": "10011010111001110001011000111001110010000001100101111000100010110011111012112111111111122212211122222221211122212221212122211111222121122221112211111111111111", "positions_angstrom": [[6.296, 1.415, 12.431], [8.084, 5.656, 6.751], [2.458, 1.23, 7.947], [0.631, 1.555, 11.975], [4.08, 6.285, 10.148], [4.621, 7.228, 5.656], [2.569, 3.066, 9.962], [8.967, 0.831, 7.335], [3.435, 7.215, 12.76], [6.191, 8.042, 10.686], [2.96, 3.362, 11.494], [7.81, 8.662, 6.952], [7.625, 8.585, 8.586], [8.419, 6.774, 10.738], [3.06, 6.366, 11.436], [6.696, 9.26, 9.73], [8.011, 5.58, 8.379], [2.859, 3.557, 5.918], [8.404, 7.239, 6.424], [7.692, 5.472, 13.858], [5.014, 1.647, 7.394], [8.319, 6.677, 14.703], [9.819, 2.496, 11.921], [6.356, 9.006, 6.32], [0.539, 3.223, 8.116], [4.599, 8.04, 8.119], [6.016, 2.578, 11.382], [9.447, 4.448, 10.341], [6.758, 6.276, 12.719], [5.016, 5.669, 6.07], [3.93, 6.607, 8.546], [7.28, 10.342, 10.78], [1.21, 7.385, 9.338], [2.005, 2.37, 12.384], [9.648, 1.973, 6.387], [4.716, 5.544, 7.648], [0.995, 0.913, 10.495], [10.43, 6.488, 9.103], [6.643, 5.344, 5.986], [5.637, 10.237, 8.909], [2.336, 6.854, 8.303], [2.965, 3.714, 7.53], [6.07, 1.26, 8.541], [7.283, 3.563, 11.426], [7.323, 7.417, 11.737], [10.417, 3.417, 6.597], [4.815, 8.59, 6.59], [9.604, 9.608, 12.708], [9.85, 0.458, 8.63], [9.837, 9.539, 11.055], [8.406, 0.256, 13.232], [0.376, 0.323, 12.967], [1.746, 7.148, 10.846], [3.967, 4.629, 5.323], [7.546, 1.38, 7.894], [0.984, 8.976, 9.195], [6.93, 10.343, 12.442], [3.644, 0.997, 6.805], [3.87, 9.921, 6.375], [9.304, 4.615, 6.366], [4.53, 3.148, 11.787], [1.226, 3.705, 5.614], [9.042, 5.832, 9.62], [8.867, 3.796, 11.704], [8.76, 9.914, 6.548], [3.258, 1.998, 5.558], [0.118, 10.206, 9.822], [8.062, 8.655, 12.488], [5.832, 2.185, 9.819], [8.928, 4.721, 13.018], [10.271, 8.513, 13.719], [2.073, 2.758, 8.482], [1.46, -0.241, 20.078], [3.151, 8.523, 22.36], [8.438, 1.52, 18.659], [5.097, 5.137, 20.048], [1.399, 7.409, 22.645], [-0.029, 5.6, 19.069], [1.402, 7.762, 20.517], [9.916, 2.902, 18.541], [10.034, 0.243, 18.284], [8.364, 2.546, 20.558], [4.716, -0.129, 19.798], [2.829, 5.554, 18.987], [3.14, 9.229, 20.278], [3.275, 3.908, 20.166], [4.954, 2.591, 20.557], [10.15, 9.996, 23.748], [8.398, 3.593, 24.174], [4.897, 3.593, 24.182], [1.33, 6.767, 16.536], [8.401, 0.788, 24.123], [1.401, 8.847, 24.172], [8.35, -0.096, 20.074], [3.312, 2.827, 18.599], [1.407, 3.287, 20.624], [10.149, 8.523, 22.359], [8.398, 8.845, 24.174], [4.899, 6.036, 24.124], [3.151, 4.743, 23.75], [10.146, 0.746, 22.163], [3.151, 9.992, 23.751], [1.396, 6.037, 24.117], [3.202, 8.104, 18.526], [1.395, 0.789, 24.12], [10.1, 9.389, 20.051], [10.05, 3.925, 20.129], [7.998, 5.528, 17.337], [6.649, 9.994, 23.75], [3.152, 3.273, 22.359], [8.398, 2.158, 22.648], [8.433, 7.921, 20.535], [6.645, 3.274, 22.361], [3.151, 0.746, 22.168], [4.9, 8.844, 24.177], [6.587, 4.126, 16.741], [6.644, 5.997, 22.168], [5.211, 5.555, 17.188], [6.647, 8.525, 22.358], [6.844, 4.408, 14.69], [10.149, 5.996, 22.164], [8.398, 7.409, 22.648], [6.648, 4.742, 23.752], [8.577, 6.634, 18.89], [8.17, 2.38, 16.6], [4.711, 6.649, 18.815], [4.871, 7.883, 20.562], [1.397, 6.947, 18.6], [1.402, 3.595, 24.174], [3.15, 5.996, 22.166], [4.903, 0.787, 24.126], [6.735, 3.077, 18.587], [8.4, 6.034, 24.118], [4.856, 1.554, 18.299], [6.642, 3.928, 20.383], [10.15, 3.271, 22.359], [4.899, 7.406, 22.649], [1.401, 2.158, 22.647], [10.15, 4.743, 23.747], [8.227, 5.12, 20.154], [6.568, 9.384, 19.862], [6.601, 7.764, 18.61], [4.898, 2.156, 22.651], [6.648, 0.748, 22.166], [6.0, 8.214, 15.713], [8.298, 1.4, 14.959], [1.642, 7.886, 13.508], [5.728, 9.586, 13.111], [6.662, 0.315, 18.278], [2.584, 4.123, 16.25], [3.452, 0.506, 17.266], [10.017, 6.59, 15.76], [4.013, 1.04, 14.596], [10.071, 8.073, 18.479], [5.261, 2.561, 16.553], [3.616, 9.919, 11.163], [2.601, 4.878, 11.874], [1.482, 0.555, 17.74]]}, "run_times": ["melt and quench of 2 cells with the learned potential PET-MAD, 64 runs (158 atoms): 2,548 to 8,130 s each on 4 vCPUs (AMD EPYC, Intel Xeon).", "r²SCAN relaxation, 119 runs (158 atoms): 164 to 1,508 s each on 16 vCPUs (AMD EPYC, Intel Xeon).", "HSE06 single point, 3 runs (158 atoms): 474 to 675 s each on 16 vCPUs (AMD EPYC)."]}